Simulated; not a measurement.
{"film": "amorphous InGaZnO₄ (cooled at 270 K/ps)", "atoms_in_a_cell": {"In": 24, "Ga": 24, "Zn": 24, "O": 96}, "method": "Plane-wave PAW calculations in our DFT code, on periodic amorphous cells of about 72 metal atoms, which a learned potential quenched and r²SCAN relaxed. The other methods are single points there, and the nuclei are at rest. DD-PBE0 has 1/ε∞ of exact exchange, and HISS is a double range-separated hybrid. DD-RSH-CAM has Thomas and Fermi's range here, counting the d shells, which isn't fitted to ε(q) as the published method's is. In the gaps that share is 0.279 and that range 1.28 Å⁻¹, while for ε∞ DD-PBE0's share is 1.11 over r²SCAN's ε∞ of the cell. The structures are from the one k-point (¼, ¼, ¼), and the levels and masses from a 2×2×2 mesh that includes Γ. Permittivities are by perturbation theory, with the field on a shifted 2×2×2 mesh. The middle of the smooth cutoff is at 540 eV, or 510 in the hybrids and 570 in TASK, and the ageing's trials were at 330.", "film's_making": "The film is modelled by 8 cubic, periodic and stoichiometric cells of 168 atoms, with no surface and no hydrogen of their own. A learned potential cooled each from a melt, at 270 K/ps from 1,900 to 700 K, at no pressure. r²SCAN relaxed the cells to zero pressure, though a cube keeps a shear stress of about 1 GPa, and aged them: it put a vacancy (neutral, and +2) or a proton at each O, or a hydride beside each metal atom, relaxed, undid that and relaxed again, and kept any form that was over 0.04 eV lower with no O–O or metal–metal bond. A wider search can still find lower ones. A sputtered or ALD film isn't made so, and its structure may differ.", "definitions": "The gap is from the highest filled level to the lowest empty one. The former is a localised tail state, so it isn't a Tauc gap. An edge's zero is the electrostatic potential within 0.5 Å of the O nuclei, less the free atom's, as a mean. It depends on the PAW datasets, so only changes between films in one method mean anything. Those aren't band offsets, since the zero moves with O's neighbours, as a core level does. The mass is the mean of three at the conduction band's minimum, with no carriers. The ions' part is harmonic and at fixed strain, and one soft mode can raise it greatly, so a film's is its cells' median. A metal atom is bonded to each O within 2.65 Å for In, 2.4 for Ga and 2.5 for Zn. The number of atoms that a state is spread over is the inverse of the sum of their shares' squares. Bragg strength is the mean of the three largest |⟨exp(ik·r)⟩|², and crystal-like atoms are counted by Steinhardt's q₆, each for the more ordered of the cations and the anions. A cell that passed 0.35 or 25% was dropped.", "known_errors": "In one cell of InGaZnO₄, Γ alone gave gaps within 0.05 eV (1.1%) of this mesh's in r²SCAN, TASK, HSE06, PBE0, DD-RSH-CAM and G₀W₀, and finer meshes raised r²SCAN's ε∞ by 0.4%. G₀W₀'s gap there, at Γ, was 21% wider from HSE06 than from r²SCAN. Before any ageing, eight cells of InGaZnO₄ that were three times as large had mean gaps at Γ 11 ± 4% narrower in r²SCAN and 7 ± 2% in HSE06 than eight of this size (with standard errors). So the gap isn't converged in size, probably since a larger cell holds a deeper tail state. In r²SCAN those cells were 1.3 ± 0.8% denser, and their mean bonds 0.1 to 0.2% longer. For ten cells drawn at random across the films, r²SCAN in VASP (at 600 eV, with its own PAW datasets) gave gaps at Γ 1.2 to 2.7% narrower than our DFT code's, and pressures of 0.8 to 1.1 GPa, which our DFT code's stiffnesses turn into 0.8 to 1.2% more volume. With harder datasets, at 750 eV and Γ alone, one of them had −0.6 GPa.", "lab_check": "Against measured films, r²SCAN's densities of InGaZnO₄, In₂O₃ and Ga₂O₃ were 2.3% off and the peaks of six bond lengths 0.9% (root mean squares), within our bars of 5 and 2%. Ten measured gaps, of eight compositions from In:Ga:Zn 1:0:1 to Ga₂O₃, were compared with the nearest of ours. On average HSE06's were 21% too narrow, which misses our bar of 15%, r²SCAN's 56%, TASK's 25% and those of G₀W₀ on r²SCAN 6%, while HISS's were 8% too wide, DD-PBE0's 9% and DD-RSH-CAM's 34%. A measured gap is an extrapolated onset, which leaves out the tail states that set these. HSE06's changes with composition were off by 18% of the measured changes (0.14 eV), within our bar of 50%. With no bar set, for InGaZnO₄ and Ga₂O₃ the root of DD-PBE0's ε∞ was 3 to 5% under the refractive index at 620 to 980 nm, and that ε∞ with the ions' part was 1 and 10% over the static permittivity. The masses and edges weren't checked.", "cell": 4, "structure_in_r²SCAN": {"cube's_side_Å": 12.8664, "positions_Å": ["In 12.207 10.917 11.224", "In 3.550 2.682 1.409", "In 2.559 9.120 9.835", "In 6.273 12.183 5.509", "In 12.480 4.663 11.710", "In 2.720 7.750 3.658", "In 0.804 0.905 3.249", "In 4.141 9.469 6.157", "In 7.314 9.437 7.531", "In 1.983 5.976 9.348", "In 5.921 3.685 12.387", "In 7.500 0.391 12.863", "In 10.263 8.655 3.567", "In 10.500 7.871 11.910", "In 4.777 0.822 11.274", "In 9.673 5.750 9.460", "In 12.245 8.077 9.043", "In 1.011 0.561 12.866", "In 10.100 1.179 4.812", "In 0.746 0.638 6.431", "In 5.324 1.468 7.816", "In 4.896 10.280 3.037", "In 10.828 0.837 11.011", "In 0.244 10.043 1.514", "Ga 9.464 4.049 6.457", "Ga 7.087 5.826 6.512", "Ga 10.616 5.563 1.805", "Ga 7.849 4.840 3.505", "Ga 8.679 1.287 7.928", "Ga 9.495 7.332 6.884", "Ga 5.277 7.554 9.023", "Ga 12.450 3.288 5.068", "Ga 5.434 6.896 11.921", "Ga 2.205 4.617 3.305", "Ga 1.942 3.258 7.846", "Ga 6.543 4.731 9.479", "Ga 12.503 6.637 4.417", "Ga 4.535 4.260 7.325", "Ga 0.254 3.265 1.427", "Ga 0.866 7.925 12.163", "Ga 2.281 3.074 11.151", "Ga 11.765 9.581 6.012", "Ga 3.332 8.814 0.894", "Ga 3.690 11.637 8.471", "Ga 12.269 5.362 7.460", "Ga 1.015 10.739 7.825", "Ga 11.820 2.874 8.879", "Ga 6.985 7.919 4.231", "Zn 10.669 0.587 1.136", "Zn 8.487 2.725 10.921", "Zn 6.904 12.039 9.729", "Zn 3.575 1.796 5.115", "Zn 9.669 10.715 0.631", "Zn 11.337 11.553 3.299", "Zn 5.186 6.369 1.888", "Zn 11.175 12.443 8.138", "Zn 7.129 2.286 5.245", "Zn 1.679 11.238 4.582", "Zn 8.104 8.080 1.132", "Zn 1.117 0.621 9.529", "Zn 7.781 8.873 10.846", "Zn 8.260 5.878 12.361", "Zn 2.772 11.050 11.929", "Zn 9.493 11.345 6.124", "Zn 1.363 7.884 6.446", "Zn 6.173 2.320 2.292", "Zn 9.778 10.165 9.124", "Zn 8.953 3.007 1.052", "Zn 2.396 5.633 0.104", "Zn 7.928 12.677 2.880", "Zn 4.980 4.607 4.103", "Zn 3.816 12.577 1.199", "O 7.826 1.590 1.736", "O 11.683 4.316 0.891", "O 7.593 7.560 5.973", "O 0.744 6.648 7.808", "O 3.926 6.823 0.140", "O 7.702 10.845 6.137", "O 2.131 2.291 9.502", "O 9.726 6.704 0.664", "O 8.746 5.662 7.476", "O 11.529 3.006 10.682", "O 6.697 6.857 0.440", "O 1.928 12.492 8.074", "O 3.596 2.588 6.958", "O 2.307 0.975 1.758", "O 5.999 11.953 3.461", "O 5.724 9.155 4.655", "O 8.048 4.022 12.545", "O 3.156 10.118 4.293", "O 2.952 4.839 7.948", "O 0.089 9.119 7.387", "O 3.563 7.315 9.539", "O 2.016 4.187 1.445", "O 0.544 3.325 3.398", "O 8.049 0.607 4.681", "O 8.977 8.461 8.206", "O 0.421 11.604 3.048", "O 5.403 8.833 7.764", "O 0.585 6.306 0.037", "O 11.004 9.164 10.297", "O 8.247 4.285 9.802", "O 6.136 6.082 8.277", "O 2.182 0.427 4.830", "O 10.788 4.025 7.841", "O 8.356 4.994 5.230", "O 0.124 8.395 4.848", "O 11.172 6.721 3.125", "O 1.745 8.621 1.901", "O 4.479 8.314 2.281", "O 6.637 1.980 11.448", "O 5.484 1.281 5.711", "O 5.079 1.164 1.183", "O 1.875 4.866 11.102", "O 8.858 9.188 12.557", "O 0.724 10.399 9.676", "O 6.298 12.223 11.521", "O 5.593 3.411 8.611", "O 5.231 4.049 1.409", "O 0.987 7.659 10.313", "O 0.360 4.162 8.624", "O 2.457 8.988 12.107", "O 11.329 6.138 10.783", "O 11.025 9.948 2.065", "O 5.954 8.118 10.669", "O 3.671 10.805 10.173", "O 10.195 0.176 2.956", "O 0.395 11.372 6.131", "O 4.527 0.294 9.258", "O 3.472 3.198 3.718", "O 8.210 2.708 6.833", "O 7.786 10.352 9.503", "O 3.893 2.768 11.993", "O 3.074 7.714 5.707", "O 6.619 6.252 3.392", "O 8.164 11.728 1.230", "O 9.899 0.352 6.817", "O 5.542 4.907 5.965", "O 2.713 9.921 7.780", "O 0.027 0.260 11.029", "O 8.705 7.042 10.854", "O 1.254 6.133 3.720", "O 7.117 0.358 8.191", "O 5.636 5.248 11.032", "O 3.743 5.819 3.205", "O 11.013 6.699 8.032", "O 9.461 1.639 9.545", "O 12.382 1.167 8.258", "O 12.264 1.197 4.829", "O 12.300 8.996 12.590", "O 9.515 1.519 12.542", "O 3.905 10.675 1.109", "O 10.782 10.620 7.421", "O 3.036 0.096 12.144", "O 12.483 1.444 1.488", "O 4.745 11.470 6.880", "O 0.927 2.776 6.338", "O 12.288 5.181 5.606", "O 10.547 8.019 5.584", "O 6.617 3.431 3.771", "O 10.556 3.178 5.154", "O 0.933 2.731 12.429", "O 8.271 8.499 3.009", "O 10.966 11.980 12.710", "O 10.690 11.878 9.916", "O 0.940 11.291 12.835", "O 9.232 4.433 2.375", "O 10.668 10.500 4.750"], "greatest_shear_stress_from_being_held_cubic_GPa": 1.2}, "network_in_r²SCAN": {"percent_of_atoms_by_their_number_of_bonds": {"In": {"5": 46, "6": 50, "7": 4}, "Ga": {"4": 50, "5": 46, "6": 4}, "Zn": {"3": 4, "4": 71, "5": 21, "6": 4}, "O": {"3": 42, "4": 57, "5": 1}}, "bonds'_quartiles_Å": {"In–O": [2.113, 2.165, 2.226], "Ga–O": [1.859, 1.889, 1.927], "Zn–O": [1.94, 1.996, 2.078]}, "percent_of_linked_polyhedra_that_share": {"a corner": 76, "an edge": 23, "a face": 0}, "radius_of_a_cell's_widest_void_to_the_nuclei_Å": 2.7, "Bragg_strength": 0.15, "percent_of_crystal-like_atoms": 3, "mean_Bader_charges_e": {"In": 1.94, "Ga": 1.95, "Zn": 1.31, "O": -1.3}}, "edge_states_in_HSE06": {"highest_filled": {"atoms_that_it_is_spread_over": 9, "percent_on": {"In": 2, "Ga": 0, "Zn": 18, "O": 79}}, "lowest_empty": {"atoms_that_it_is_spread_over": 153, "percent_on": {"In": 21, "Ga": 13, "Zn": 15, "O": 51}}}, "warnings_on_these_values": ["permittivities: soft_polar_mode"], "values": {"gap, in eV": {"r²SCAN": 1.23, "TASK": 2.15, "HSE06": 2.37, "HISS": 3.25, "DD-PBE0": 3.34, "DD-RSH-CAM": 4.18, "G₀W₀ on r²SCAN": 2.83}, "valence edge against a reference at the O atoms, in eV": {"r²SCAN": -9.96, "TASK": -10.41, "HSE06": -10.81, "HISS": -11.78, "DD-PBE0": -11.43, "DD-RSH-CAM": -12.29}, "conduction edge against a reference at the O atoms, in eV": {"r²SCAN": -8.73, "TASK": -8.26, "HSE06": -8.44, "HISS": -8.53, "DD-PBE0": -8.08, "DD-RSH-CAM": -8.11}, "electron's effective mass, in m₀": {"r²SCAN": 0.238, "TASK": 0.292, "HSE06": 0.261}, "optical permittivity ε∞": {"r²SCAN": 4.04, "DD-PBE0": 3.64}, "ions' part of the static permittivity": {"r²SCAN": 8.9}, "density, in g/cm³": {"r²SCAN": 5.87}, "mean In–O bond, in Å": {"r²SCAN": 2.184}, "mean Ga–O bond, in Å": {"r²SCAN": 1.911}, "mean Zn–O bond, in Å": {"r²SCAN": 2.019}, "mean number of bonds of In": {"r²SCAN": 5.58}, "mean number of bonds of Ga": {"r²SCAN": 4.54}, "mean number of bonds of Zn": {"r²SCAN": 4.25}, "mean number of bonds of O": {"r²SCAN": 3.59}}, "ageing_in_r²SCAN": {"trials": 1278, "of_which_lowered_the_cell": 20, "lower_forms_taken": 16, "each_cell's_fall_in_energy_eV": [4.32], "like_trials_afterwards_at_random_sites": 24, "falls_of_over_0.04_eV_in_those": []}, "note_on_the_runs": "A run of the ageing, or of its test, holds dozens to hundreds of relaxations, of which only the longest gives the steps and atoms below. A figure in a warning there is one run's.", "run_times": ["anneals by molecular dynamics, and relaxations with a learned potential, and not DFT, 2 runs (168 atoms): 137 to 301 s each on one shared H100.", "r²SCAN relaxation of the atoms and the volume, in our DFT code, 5 runs (168 atoms): 9 to 13 s each on one H200.", "r²SCAN relaxations that age the cell, in our DFT code, 5 runs (167 to 169 atoms): 510 to 1,221 s each on one H200.", "permittivities by perturbation theory, in r²SCAN and then DD-PBE0, in our DFT code (168 atoms): 158 s on one H200.", "single points in r²SCAN, TASK, HSE06, HISS, DD-PBE0, DD-RSH-CAM, with the search for lower states, in our DFT code (168 atoms): 187 s on one H200.", "G₀W₀ on r²SCAN, in our DFT code (168 atoms): 40 s on one H200.", "effective masses by perturbation theory, in r²SCAN, TASK and HSE06, in our DFT code (168 atoms): 30 s on one H200.", "r²SCAN relaxations that test the cell's ageing, in our DFT code (167 atoms): 130 s on one H200."]}